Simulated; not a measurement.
{"formula": "SrZrSiO5", "space_group": "C2/c", "property": "Seebeck coefficient against doping and temperature", "of": {"carriers": "holes"}, "method": {"name": "Boltzmann equation at a constant relaxation time, on HSE06's bands with spin–orbit coupling, as our own script fitted them to its levels and r²SCAN's", "program": "The DFT code and BoltzTraP2 26.3.1", "known_error": "In our only tests with gaps over 1 eV in r²SCAN, on three oxides and TiCoSb, whose gaps reach 2.2 eV, it fell short of all 14 measured coefficients, typically by a third."}, "notes": ["BoltzTraP2 interpolated the bands from 406 k-points that symmetry leaves distinct, and misses further points near the edges by about 2 meV.", "Each mass is that of one parabolic band with as many holes and the same conductivity or Seebeck coefficient.", "While one sign of carrier conducts, the coefficient depends on how the relaxation time changes with energy, and not on its length. The second set of values has scattering in proportion to the density of states, which in doped crystals missed measurements by more, nearly always falling short, and sometimes had the wrong sign.", "Doping only moves the Fermi level in the static crystal's bands, which is crude at 10²¹ per cm³. Phonon drag and polarons are left out, and whether the crystal can be so doped or so heated isn't calculated.", "The remaining notes are on the crystal's structure and ground state.", "The gap in r²SCAN is typically 20 to 30% too narrow, by our tests."], "caution": "Some of these results are doubtful; see the notes after them.", "structure": {"cell": {"a": 6.883, "b": 9.187, "c": 7.451, "beta": 113.41}, "sites": [["Sr", "4e", 0, 0.3348, 0.25], ["Zr", "4a", 0, 0, 0], ["Si", "4e", 0, 0.683, 0.25], ["O", "4e", 0, 0.078, 0.25], ["O", "8f", 0.0968, 0.2138, 0.6245], ["O", "8f", 0.1792, 0.4264, 0.9017]], "relaxed_in": "r²SCAN", "starting_structure": "a calculated one from the Alexandria database"}, "values": {"net_doping_per_cm3": [1e+18, 1e+19, 1e+20, 1e+21], "seebeck_coefficient_microvolt_per_K": {"300 K": [742, 544, 345, 146], "600 K": [797, 598, 400, 202], "900 K": [829, 630, 432, 233]}, "seebeck_coefficient_with_scattering_by_density_of_states_microvolt_per_K": {"300 K": [720, 522, 324, 129], "600 K": [774, 576, 378, 178], "900 K": [807, 609, 410, 212]}, "seebeck_coefficient_by_axis_microvolt_per_K": {"best conducting": {"300 K": [735, 536, 338, 136], "600 K": [784, 585, 387, 187], "900 K": [813, 615, 416, 217]}, "second": {"300 K": [819, 621, 423, 226], "600 K": [865, 666, 468, 265], "900 K": [882, 683, 485, 284]}, "third": {"300 K": [800, 602, 404, 207], "600 K": [856, 658, 459, 259], "900 K": [886, 688, 489, 290]}}, "conductivity_over_relaxation_time_1e18_per_ohm_m_s": {"300 K": [0.015, 0.15, 1.5, 14], "600 K": [0.011, 0.11, 1.1, 9.9], "900 K": [0.0081, 0.081, 0.8, 7.5]}, "conductivity_over_relaxation_time_by_axis_1e18_per_ohm_m_s": {"best conducting": {"300 K": [0.041, 0.41, 4.0, 36], "600 K": [0.027, 0.27, 2.7, 24], "900 K": [0.019, 0.19, 1.9, 17]}, "second": {"300 K": [0.0031, 0.031, 0.31, 3.6], "600 K": [0.0041, 0.041, 0.41, 4.3], "900 K": [0.0041, 0.041, 0.41, 4.1]}, "third": {"300 K": [0.0011, 0.011, 0.11, 1.2], "600 K": [0.0013, 0.013, 0.13, 1.3], "900 K": [0.0013, 0.013, 0.13, 1.3]}}, "fermi_level_below_the_valence_band_top_eV": {"300 K": [-0.17, -0.11, -0.05, 0.02], "600 K": [-0.39, -0.27, -0.15, -0.02], "900 K": [-0.62, -0.45, -0.27, -0.08]}, "conductivity_mass_in_electron_masses": {"300 K": [1.9, 1.9, 1.9, 2.1], "600 K": [2.6, 2.6, 2.6, 2.8], "900 K": [3.5, 3.5, 3.5, 3.7]}, "seebeck_mass_in_electron_masses": {"300 K": [6.9, 6.9, 6.8, 5.9], "600 K": [5.2, 5.2, 5.2, 4.9], "900 K": [4.5, 4.5, 4.4, 4.2]}, "highest_power_factor_over_relaxation_time_1e10_W_per_m_K2_s": {"300 K": 31, "600 K": 40, "900 K": 41}, "doping_at_that_power_factor_per_cm3": {"300 K": 7e+20, "600 K": 1e+21, "900 K": 1e+21}, "seebeck_coefficient_at_that_power_factor_microvolt_per_K": {"300 K": 183, "600 K": 202, "900 K": 233}, "gap_of_these_bands_eV": 6.1}, "ground_state": {"method": "r²SCAN", "program": "dft", "energy_above_hull_meV_per_atom": 18, "magnetic_order": "none"}, "notes_on_the_results": {"notes": ["The bands are r²SCAN's, corrected by a fit to HSE06's own levels at 40 k-points. Near the edges the fit misses a point that is left out of it by about 3 meV, on average.", "The bands have a gap of 6.10 eV, against a gap of 4.94 eV in r²SCAN with spin–orbit coupling.", "Within 0.3 eV of their top, the valence bands have maxima at the zone-boundary point k = (0.5, 0.5, 0) (one valley), at the zone-boundary point k = (0, 0, 0.5) (one valley, 0.17 eV lower), at the zone-boundary point k = (0, 1, 0) (one valley, 0.24 eV lower), at a point near k = (0.26, 0.01, −0.48) (2 valleys, 0.27 eV lower) and further off at other points. Here k is in the reciprocal axes of the conventional cell. Valleys with a barrier of under 15 meV between them count as one.", "The values without an axis are for grains of all orientations side by side. In so low a symmetry the axes are the conductivity's principal ones, which are found anew at each doping and temperature. It can conduct under 5% as well along the third as it does at best, so the coefficient there is of little use.", "The highest power factor is sought among the dopings of 10¹⁷ to 10²¹ per cm³ that give the coefficient the carriers' own sign, and leave the Fermi level within 0.5 eV of the gap. At 600 and 900 K it is still rising at one of those limits."]}, "run_times": {"this_property": ["r²SCAN+SOC single point with band energies, 8 runs (16 atoms, 45 k-points): from 10 s (bands at 10 k-points) to 46 s (bands at 86 k-points) on 16 vCPUs (AMD EPYC), summing to 3.2 min.", "Gaussian-process model of a hybrid's correction to the bands, 3 runs: 4 to 5 s each on 4 vCPUs (Intel Xeon), summing to 14 s.", "HSE06+SOC single point with band energies, 2 runs (16 atoms, 3×3×3 k-mesh, light settings): 59 s (bands at 18 k-points) and 99 s (bands at 12 k-points) on 16 vCPUs (AMD EPYC).", "BoltzTraP2, band interpolation and Boltzmann transport (16 atoms, 15 bands, 406 irreducible k-points): 8 s on 4 vCPUs (Intel Xeon).", "BoltzTraP2, band interpolation and search for valleys (16 atoms, 15 bands, 406 irreducible k-points): 4 s on 4 vCPUs (Intel Xeon).", "Together these used 95 vCPU-minutes."]}}